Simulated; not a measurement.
{"formula": "Fe3Sb4O6F6", "space_group": "R3m", "property": "altermagnetism and spin splitting", "method": {"name": "r²SCAN+U (U = 2.5 eV on Fe)", "program": "dft", "known_error": "Its classing of a given order agreed with a second analysis for all 137 antiferromagnets in our tests, so it is as sure as the calculated order and structure."}, "notes": ["In the calculated order, spins are opposed in all of the Fe–Fe pairs at 4.15 Å and in none at 5.83 Å. The real crystal's pattern can be another.", "The values leave out spin–orbit coupling.", "The remaining notes are on the crystal's structure and ground state.", "In our tests on oxides, the gap in r²SCAN with a U missed measured ones by 0.5 eV on average, and was about as often too wide as too narrow.", "r²SCAN+U can choose the wrong magnetic order, or give one to a crystal that really has none.", "With a U, an order of the d orbitals can distort a crystal far more than it really does."], "structure": {"cell": {"a": 11.793, "c": 7.102}, "sites": [["Fe", "9b", 0.1654, 0.8346, 0], ["Sb", "3a", 0, 0, 0.9846], ["Sb", "9b", 0.1043, 0.8957, 0.5598], ["O", "9b", 0.0813, 0.9187, 0.8323], ["O", "9b", 0.2519, 0.7481, 0.1674], ["F", "18c", 0.0011, 0.2547, 0.1717]], "relaxed_in": "r²SCAN+U (U = 2.5 eV on Fe)", "starting_structure": "a calculated one from the Open Quantum Materials Database"}, "values": {"is_altermagnet": false, "largest_spin_moment_within_a_sphere_μB": 3.48}, "ground_state": {"method": "r²SCAN+U", "program": "dft", "energy_above_hull_meV_per_atom": 7, "magnetic_order": "antiferromagnetic"}, "notes_on_the_results": {"notes": ["It isn't an altermagnet, since a translation takes one spin's atoms to the other's, which makes the two spins' bands the same at every k-point. None of the orders that were searched is one.", "The remaining notes are on the crystal's structure and ground state.", "The crystal's relaxation began in space group I-43m with 19 atoms in the primitive cell, and didn't keep that symmetry."]}}